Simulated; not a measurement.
{"formula": "SrRhGe2", "space_group": "Cmcm", "property": "Bader charges", "method": {"name": "r²SCAN, with Bader's analysis of the density", "program": "our DFT code", "known_error": "In our tests on over 100 crystals, our DFT code's and VASP's mean charges of an element differed by 0.01 e in the median, and by about 0.3 e at most, in perchlorates, where our DFT code's match a calculation with all the electrons."}, "notes": ["Sites are numbered by element in the order of the structure's list, and are given only where an element's atoms differ by 0.05 e or more.", "A Bader charge is not an oxidation state: in a salt it's usually smaller, and in an alloy it also counts how the atoms share the space.", "Our own script averages the atoms' charges, and gives any maximum of the density on a bond between two like atoms of a non-metal or metalloid to those atoms.", "Electrons between the atoms, as in an electride, count as an atom's unless the density has a maximum there."], "values": {"mean_charges_e": {"Sr": 1.39, "Rh": -0.87, "Ge": -0.26}, "charges_of_unlike_sites_e": {"Ge1": -0.61, "Ge2": 0.08}, "mean_basin_volumes_Å3": {"Sr": 18.6, "Rh": 21.7, "Ge": 22.1}}, "structure": {"cell": {"a": 4.534, "b": 17.499, "c": 4.26}, "sites": [["Sr", "4c", 0, 0.1056, 0.25], ["Rh", "4c", 0, 0.3181, 0.25], ["Ge", "4c", 0, 0.4578, 0.25], ["Ge", "4c", 0, 0.7524, 0.25]], "relaxed_in": "r²SCAN", "starting_structure": "a calculated one from the Alexandria database"}, "ground_state": {"method": "r²SCAN", "program": "our DFT code", "energy_above_hull_meV_per_atom": 49, "magnetic_order": "none"}, "run_times": {"this_property": ["Our DFT code, r²SCAN single point with Bader charges (8 atoms, 512 k-points): 28 s on 4 vCPUs (AMD EPYC)."]}}